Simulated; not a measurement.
{"material": "amorphous B₅₁H₂₈N₂₁ at 2.017 g/cm³", "nominal_atomic_percent": {"B": 51.0, "H": 28.0, "N": 21.0}, "how_its_cells_were_made": "Learned potentials (NEPs) cooled 6 melts of about 124 atoms (starting temperature 3200 to 3400 K) at 7.1 to 30 K/ps, at the stated density. Of several coolings of each, the amorphous one of lowest energy was annealed by the learned potential PET-MAD. The amorphous ones were 5 from NEP89. VASP, in r²SCAN+rVV10 without spin, then relaxed each glass's atoms at 0 K. Springs hindered gas molecules from forming while it was hot. The density is an input. So fast a quench leaves far more dangling bonds than a real film has, and the composition may really crystallise or unmix.", "remarks": ["Some of these results are doubtful; see the notes after them."], "cell": "Number 5 of 5. One cell's values scatter about the glass's.", "atoms_in_the_cell": {"B": 62, "H": 34, "N": 26}, "structure": {"method": "A learned potential's quench, last relaxed in r²SCAN+rVV10 by our DFT code.", "cubic_cell_side_angstrom": 9.582, "positions_angstrom": {"B": [[3.37, 6.7, 5.39], [5.41, 5.01, 0.53], [3.61, 2.28, 1.18], [1.76, 0.62, 2.99], [7.28, 8.44, 5.76], [1.37, 3.9, 0.41], [6.38, 8.27, 3.37], [1.33, 6.92, 1.48], [4.27, 1.69, 7.5], [9.44, 3.58, 6.94], [4.84, 8.48, 5.21], [2.6, 1.23, 8.54], [3.9, 0.05, 8.23], [9.05, 1.78, 7.46], [7.51, 7.68, 0.61], [9.11, 1.13, 2.05], [5.62, 2.29, 4.32], [0.08, 2.82, 0.02], [0.85, 2.9, 3.44], [4.44, 4.5, 4.95], [2.14, 0.2, 7.29], [2.87, 3.72, 1.19], [5.32, 2.31, 1.13], [2.37, 8.16, 0.45], [6.09, 5.61, 2.05], [4.5, 0.76, 1.47], [7.15, 4.83, 0.82], [6.34, 7.4, 1.94], [0.29, 8.45, 1.71], [8.28, 5.96, 6.4], [2.05, 5.31, 1.03], [5.71, 7.85, 0.34], [9.52, 6.82, 2.58], [7.97, 6.09, 9.49], [2.8, 3.03, 9.22], [2.81, 2.66, 7.64], [8.8, 0.46, 9.44], [2.34, 8.99, 4.93], [8.01, 2.72, 3.86], [5.62, 2.41, 8.85], [0.52, 1.17, 5.56], [4.9, 9.27, 0.05], [6.79, 7.1, 8.75], [3.05, 8.4, 7.27], [2.13, 4.77, 4.4], [4.22, 3.41, 8.1], [4.83, 6.57, 1.19], [4.53, 3.54, 0.2], [4.32, 0.34, 3.19], [3.22, 0.12, 0.31], [6.59, 5.34, 8.83], [5.48, 0.7, 8.3], [5.79, 6.38, 5.9], [5.23, 6.39, 9.05], [9.25, 4.92, 4.18], [3.09, 6.68, 1.03], [5.95, 0.98, 0.34], [8.5, 7.31, 4.63], [6.92, 4.44, 5.07], [7.69, 6.28, 1.59], [2.41, 7.39, 8.4], [3.24, 2.56, 3.88]], "H": [[9.4, 0.37, 5.03], [8.89, 7.92, 2.56], [4.37, 6.4, 8.22], [1.37, 5.03, 9.42], [7.04, 0.96, 3.56], [8.04, 0.59, 2.23], [7.68, 3.78, 0.99], [6.63, 2.88, 8.47], [5.94, 2.81, 2.0], [4.53, 4.35, 7.46], [7.08, 0.74, 0.6], [6.7, 4.63, 7.92], [4.46, 1.53, 6.33], [8.86, 5.91, 1.91], [7.42, 9.55, 6.14], [9.06, 5.97, 9.05], [1.37, 6.63, 4.83], [5.88, 5.06, 3.08], [2.59, 1.44, 5.73], [8.41, 9.36, 7.45], [5.57, 8.1, 7.07], [2.81, 8.45, 2.94], [1.54, 8.19, 9.05], [0.72, 6.6, 0.5], [9.4, 7.8, 6.55], [9.28, 8.1, 9.32], [0.62, 5.49, 6.88], [1.79, 6.38, 8.16], [5.56, 3.32, 6.12], [1.32, 8.35, 4.84], [8.89, 3.14, 2.19], [2.17, 3.05, 6.72], [6.33, 0.36, 7.57], [7.14, 7.72, 7.84]], "N": [[1.92, 2.01, 3.47], [0.89, 4.22, 3.92], [3.45, 8.18, 5.68], [9.35, 5.02, 6.59], [2.84, 9.33, 3.46], [5.22, 8.95, 3.95], [4.55, 5.86, 5.43], [7.48, 8.19, 4.3], [4.39, 1.72, 3.96], [2.2, 6.08, 4.96], [8.53, 7.41, 6.17], [8.81, 8.62, 0.49], [6.97, 5.59, 5.89], [9.28, 6.36, 3.97], [8.03, 4.08, 4.31], [3.3, 3.94, 4.37], [5.87, 7.86, 6.12], [6.94, 1.83, 4.07], [9.12, 2.43, 2.91], [9.24, 1.57, 0.61], [9.27, 2.99, 8.23], [5.66, 3.61, 5.12], [0.62, 0.13, 2.38], [8.76, 0.53, 8.01], [9.44, 2.32, 6.11], [1.93, 0.66, 5.8]]}}, "density": {"method": "It's an input.", "g_per_cm3": 2.02}, "pressure": {"method": "The static pressure at that density, in r²SCAN+rVV10 by our DFT code.", "known_error": "It was within 1.5 GPa of VASP's in 19 films. It depends on the quench, and isn't a prediction of a deposited film's stress.", "gpa": 4.7}, "thermal_conductivity": {"method": "Calculated by the harmonic theory of Allen and Feldman, in r²SCAN+rVV10 without spin, by our plane-wave PAW DFT code. That relaxed the cell's atoms again at its volume, to 0.003 eV/Å, and found its force constants by perturbation theory, at 500 eV and the k-point (¼, ¼, ¼). They were interpolated to 4×4×4 wavevectors. The long-ranged forces of the Born charges are left out in this cell, and the levels there are smeared by 0.05 eV. A mode's diffusivity sums its couplings to the others by the heat flux, and we gave that sum's delta function a Gaussian's standard deviation of 2.3 meV, which is four spacings of the lower half of the modes. The modes have Bose–Einstein statistics, and the structure is frozen at every temperature. Anharmonicity, the long free paths of sound waves, any electrons' heat and a film's interfaces are left out.", "known_error": "It failed its check, and can read far too low. For 17 films of silicon nitride, silicon and carbon at room temperature, it gave a median 0.7 of the measured value, and 0.4 to 1.0 for eight in ten. It told them apart no better than one constant does. Hydrogenated silicon came out at a third of the measured value, and a bulk diamond-like carbon at under a tenth. Three carbon films read 0.8 to 1.5 at room temperature, and 0.4 to 0.9 at 100 K.", "cautions": ["Some of these results are doubtful; see the notes after them."], "at_300_k_w_per_m_k": 1.11, "along_x_y_and_z_at_300_k_w_per_m_k": [1.26, 1.31, 0.749], "by_temperature_w_per_m_k": {"100 K": 0.378, "150 K": 0.603, "200 K": 0.801, "250 K": 0.968, "300 K": 1.11, "400 K": 1.31, "500 K": 1.44, "600 K": 1.53}, "notes_on_the_results": {"cautions": ["In this cell, halving or doubling the Gaussian changes the value at 100 K by 16%.", "Its response to a field was very uneven, or off by over 10% by the program's estimate, so it was run again without the field."]}}, "notes_on_the_results": {"remarks": ["1 of the 6 melts ended with crystallites or stacked layers, and is left out."]}, "run_times": ["r²SCAN+rVV10 relaxation, perturbation theory with a field and Allen–Feldman sums in our DFT code (122 atoms): 515 s on 16 vCPUs (AMD EPYC).", "r²SCAN+rVV10 relaxation, perturbation theory and Allen–Feldman sums in our DFT code (122 atoms): 431 s on 16 vCPUs (AMD EPYC)."]}